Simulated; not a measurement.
{"formula": "K3Ag3As2", "space_group": "R-3m", "property": "point defect", "of": {"defect": "Ba on K's site", "site": ["K", "6c", 0, 0, 0.4089]}, "method": {"name": "HSE06 supercell at one k-point, with the atoms held where r²SCAN+rVV10 left them after a search in PBEsol, and corrected for its size", "program": "VASP 6.6.1, with our DFT code for the band gap and the permittivities, and pydefect 0.10.1 for the correction"}, "notes": ["Charges from +1 to −1 were calculated, in a supercell of 48 atoms whose images lie 11.5 Å apart. There, at one mean-value k-point, away from Γ, VASP relaxed twelve defect structures with PBEsol, and then, with r²SCAN+rVV10, the best at each charge that the defect held. A relaxation stops, often at its first step in the second functional, once it is predicted to gain under 4 meV more in the first or 8 meV in the second, and that gain is counted. One that runs out of steps may have up to 50 meV left. The size correction (after Kumagai and Oba) uses a static permittivity of 11.6 to 11.9 by axis. Of two sites it is on the one that is lowest at a charge of +1, by 0.31 eV in PBEsol. Its other charges were started only there, and on another site its levels may differ.", "Only the nearest neighbours are listed, so longer bonds may be left out.", "A shallow level's depth isn't the hybrid's own, since the model takes its mass and permittivity from the study in r²SCAN.", "The remaining notes are on the crystal's structure and ground state.", "The gap in r²SCAN+rVV10 is typically 20 to 30% too narrow, by our tests."], "caution": "Some of these results are doubtful; see the notes after them.", "values": {"host_band_gap_eV": 1.64, "stable_charges": [1, 0], "transition_levels": [{"charges": "+1/0", "above_valence_band_eV": 1.61, "below_conduction_band_eV": 0.03, "kind": "shallow donor"}]}, "structure": {"cell": {"a": 5.909, "c": 21.313}, "sites": [["K", "3a", 0, 0, 0], ["K", "6c", 0, 0, 0.4089], ["Ag", "9d", 0.5, 0, 0.5], ["As", "6c", 0, 0, 0.2557]], "relaxed_in": "r²SCAN+rVV10", "starting_structure": "a measured one from the Crystallography Open Database"}, "ground_state": {"method": "r²SCAN+rVV10", "program": "our DFT code", "energy_above_hull_meV_per_atom": 0, "magnetic_order": "none"}, "notes_on_the_results": {"notes": ["VASP then ran HSE06 on two of the defect's structures and on the perfect cell, with the atoms held. Those are the states that were stable in r²SCAN or might become so, and the hybrid hasn't tested any other charge. The valence-band top is the perfect cell's highest level, moved by r²SCAN's step from its k-point to the true top, and the gap of 1.6 eV is HSE06's by our DFT code.", "As the Fermi level rises through the gap, the defect's charge goes from +1 to 0. (+1/0) is shallow: no deeper state of its electron was found, and a hydrogen-like model with a calculated band mass of 0.28 free-electron masses binds it by roughly 0.027 eV. No negative state was found to be stable in the gap.", "Counting from the valence-band top, the study from r²SCAN+rVV10's energies, in the same gap, has (+1/0) shallow, about 0.027 eV from the conduction-band bottom by a hydrogen-like model.", "At a charge of +1, it has 4 As at 3.18 to 3.35 Å, 6 Ag at 3.56 Å and 4 K at 3.92 to 4.02 Å, where K had 4 As at 3.27 to 3.41 Å, 6 Ag at 3.54 Å and 4 K at 3.77 to 3.88 Å.", "At a charge of −1 the extra electrons spread widely from each of the search's usual starting structures that settled in PBEsol, whose conduction band lies too low. So four distorted starting structures were relaxed again at a k-point where that band lies 0.22 eV higher. None gave a settled structure with those electrons localised in the gap. A DX centre isn't ruled out."], "on_the_method": {"known_error": "Twenty donors' levels were 0.13 eV from measured ones on average, but the eight deeper than 0.1 eV were 0.3 off and the worst 1.2."}}, "run_times": {"this_property": ["Our DFT code, r²SCAN single point, 2 runs (8 atoms): 6 s (50 k-points) and 6 s (196 k-points) on 4 vCPUs (AMD EPYC).", "Our DFT code, r²SCAN single point with band energies, 2 runs (8 atoms, 50 k-points): 4 s (bands at 12 k-points) and 7 s (bands at 48 k-points) on 4 vCPUs (AMD EPYC).", "Our DFT code, HSE06 single point with band energies (8 atoms, 108 k-points, bands at 2 k-points): 78 s on 16 vCPUs (AMD EPYC).", "Our DFT code, r²SCAN single point with band energies (8 atoms, 108 k-points, bands at 4 k-points): 8 s on 4 vCPUs (AMD EPYC).", "Our DFT code, r²SCAN DFPT Γ-point phonons, permittivity and Born charges with their ground state (8 atoms, 128 k-points, further k-points of its own for the field's response): 62 s on 16 vCPUs (AMD EPYC).", "pydefect, finite-size charge corrections, 14 runs: 2 to 4 s each on 4 vCPUs (Intel Xeon), summing to 37 s.", "Its runs, timed or not, include those on the perfect crystal, and the semilocal search for the defect's structures."]}}